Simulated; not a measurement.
{"formula": "CdIn2Cl4", "space_group": "Pbam", "property": "effective masses", "method": {"name": "r²SCAN+rVV10 without spin–orbit coupling or phonons, as the bare bands' conductivity masses, averaged over each edge's carriers at 300 K", "program": "The DFT code and BoltzTraP2 26.3.1", "known_error": "In our tests against HSE06 with spin–orbit coupling, r²SCAN's mean masses were 8% off for the electrons of 12 semiconductors and 13% off for the holes of nine, which were mostly too light."}, "notes": ["A carrier's mass is the harmonic mean over directions.", "The distance to the next band is the least at one k-point, among the states within 0.1 eV of the edge.", "Spin–orbit coupling on its heavy atoms can change the masses markedly.", "Coordinates of k are in the reciprocal axes of the conventional cell.", "The remaining notes are on the crystal's structure and ground state.", "The gap of a halide in r²SCAN+rVV10 is typically 25 to 35% too narrow, by our tests."], "structure": {"cell": {"a": 8.557, "b": 11.521, "c": 3.92}, "sites": [["Cd", "2a", 0, 0, 0], ["In", "4h", 0.0739, 0.3289, 0.5], ["Cl", "4g", 0.1454, 0.8029, 0], ["Cl", "4h", 0.1778, 0.0817, 0.5]], "relaxed_in": "r²SCAN+rVV10", "starting_structure": "a calculated one from the Alexandria database"}, "values": {"electron_mass_mₑ": 0.52, "electron_masses_by_direction_mₑ": {"along c": 0.22, "along a": 1.1, "along b": 2.3}, "electron_density_of_states_mass_mₑ": 0.86, "effective_density_of_conduction_states_at_300_K_per_cm3": 2e+19, "conduction_bottom_at": "zone-boundary point k = (0, 0, 0.5)", "distance_to_the_next_conduction_band_eV": 0.04, "hole_mass_mₑ": 0.42, "hole_masses_by_direction_mₑ": {"along c": 0.34, "along a": 0.39, "along b": 0.62}, "hole_density_of_states_mass_mₑ": 0.42, "effective_density_of_valence_states_at_300_K_per_cm3": 6.8e+18, "valence_top_at": "zone-boundary point k = (0, 0, 0.5)", "distance_to_the_next_valence_band_eV": 0.5}, "ground_state": {"method": "r²SCAN+rVV10", "program": "dft", "energy_above_hull_meV_per_atom": 10, "magnetic_order": "none"}, "run_times": {"this_property": ["r²SCAN+rVV10 single point with band energies, 6 runs (14 atoms, 24 k-points): from 13 s (bands at 36 k-points) to 36 s (bands at 320 k-points) on 16 vCPUs (Intel Xeon), summing to 2.9 min.", "BoltzTraP2, band interpolation and Boltzmann transport (14 atoms, 4 bands, 548 irreducible k-points): 12 s on 4 vCPUs (AMD EPYC).", "Together these used 46 vCPU-minutes."]}}